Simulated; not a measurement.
{"material": "amorphous SiO₂/largely crystalline HfO₂ with an oxide layer of 50% La and 50% Sm", "family": "dipole layers between amorphous silica and largely crystalline hafnia", "design": {"dopant": "La", "codopant": "Sm", "share": 50}, "added_cations_1e14_per_cm2": {"La": 3.63, "Sm": 3.63}, "method": "Learned potentials made this structure. NEP89 quenched the two films, and PET-MAD relaxed them, and then, with every mass set to 25 u, melted the middle of the stack at 5000 K, held it at 3200 K for 4.5 ps, cooled it to 1400 K in 9 ps and then to 100 K, and relaxed it. r²SCAN in our DFT code at 500 eV (PAW, Γ point, dipole correction) then relaxed it for up to 12 steps, towards 0.12 eV/Å. Atoms tagged 0 stayed where the potentials put them, and those tagged 2 moved as one body. The undoped stacks' and crystalline oxides' values were calculated beforehand in our DFT code, with the same PAW files. A threshold shift is the vacuum step of a blank, which is the same stack with a layer of HfO₂, less this stack's. The learned potential is poor for open 4f shells, so it melted Y in place of Sm, and only the DFT relaxation tells the two apart. There Sm is trivalent, with its 4f electrons held in the core, so their levels are left out of the gap.", "check_against_measurements": "This method missed its check: for six elements, differences between mean shifts were 0.32 V off, where 0.25 was allowed and predicting no change gives 0.44. That supports a large change's direction, and not its size. The other quantities are unchecked. No measured shift was compared for Sm.", "limits": "There is no silicon channel, gate metal or fixed charge, and the layer was put at the interface by hand. The potentials have no explicit long-range electrostatics. PET-MAD's energies favour large dipoles more than r²SCAN's do, so it probably exaggerates differences between layers. The slab's free faces can set its gap. The melt's height is fixed by an assumed volume for each oxide, which the added thickness mostly repeats.", "note": "This is one small glass. Its step scatters from glass to glass by 0.6 to 1.2 V, depending on the layer, so only the mean of many is a prediction. A state's shares are as our DFT code divides it among the atoms, and another division would give other shares.", "caution": "Some of these results are doubtful; see the notes after them.", "zero_of_the_shifts": "The blank only adds HfO₂ to HfO₂, which should shift nothing, yet its vacuum step lies 0.26 ± 0.05 V from that of the stack with no layer, for an unknown cause. So the zero of these shifts is unsure by about that much, and those from the blank were mostly more negative than the measured ones.", "threshold_shift_of_all_cells_V": {"mean": -0.546, "standard_error": 0.072, "cells": 128, "mean_from_the_stack_with_no_layer": -0.282}, "r2SCAN": {"vacuum_step_hafnia_less_silica_eV": -2.039, "slab_gap_eV": 4.027, "highest_filled_state_shares": {"Si": 0.01, "O": 0.91, "Hf": 0.02, "Sm": 0.0, "La": 0.05}, "lowest_empty_state_shares": {"Si": 0.0, "O": 0.4, "Hf": 0.59, "Sm": 0.01, "La": 0.0}, "threshold_shift_V": 0.792, "largest_force_left_eV_per_angstrom": 0.07, "dopants": {"La": {"effective_coordination_number": 5.03, "oxygen_bond_angstrom": 2.411, "share_of_its_oxygens_on_Si": 0.6, "share_of_its_oxygens_on_Hf": 0.4}, "Sm": {"effective_coordination_number": 5.9, "oxygen_bond_angstrom": 2.336, "share_of_its_oxygens_on_Si": 0.3, "share_of_its_oxygens_on_Hf": 0.74}}, "Si_O_Si_bridges": 39, "oxygens_on_one_Si": 18, "O_O_bonds": 0}, "structure_from_the_learned_potentials": {"cell_angstrom": [10.5, 10.5, 30.0], "elements": "Si O O O O O O Si O Si O O Si O Si Si O O O O O O O Si O Si Si Si O Si O O Si O Si O O O Si Si O O O O O O Si Si O O O O O O Si Si O O O O O Si Si O O O O Si O Si O Si Hf O O Hf O O Hf Hf Hf O O Hf O O Hf O O O O O O Hf Hf O O Hf O O O O O O O O Hf O O Hf O O Hf Hf O O Hf O O O O O O Hf O Hf O O O Hf O O O Hf Hf Hf Hf O O O O O Hf Hf O O Sm La O O O O O Sm O O La Sm O O La Sm O La", "tags": "11101010101011101001100101010110001111101001011000011100110100110100000121111222111222112121221211121112111222122122121122212111121221212121222211111111111111111111", "positions_angstrom": [[4.154, 3.088, 15.922], [2.738, 10.001, 11.211], [7.295, 3.303, 13.142], [4.388, 4.452, 6.371], [10.446, 1.409, 12.118], [7.135, 4.186, 6.304], [2.524, 1.99, 12.096], [8.097, 5.47, 6.679], [4.531, 1.506, 15.715], [2.338, 1.19, 6.115], [6.509, 1.383, 10.076], [5.652, 2.505, 7.748], [5.556, 7.807, 9.932], [4.082, 7.7, 10.657], [7.905, 7.23, 13.879], [0.326, 8.301, 8.74], [7.567, 0.071, 12.129], [5.387, 7.601, 8.348], [7.51, 8.94, 7.282], [4.928, 0.655, 11.893], [10.052, 5.225, 14.811], [2.685, 3.723, 8.083], [7.8, 0.941, 7.872], [6.892, 4.588, 12.295], [9.202, 10.196, 5.726], [3.96, 0.102, 16.372], [0.176, 9.542, 6.058], [9.078, 5.465, 16.028], [9.549, 5.746, 5.978], [3.428, 0.972, 11.218], [8.04, 4.228, 16.386], [5.148, 8.707, 6.086], [6.307, 1.23, 8.52], [0.181, 9.492, 7.672], [2.589, 8.414, 10.765], [1.344, 8.087, 14.725], [9.761, 8.483, 9.919], [6.12, 9.26, 10.376], [7.258, 5.35, 9.437], [5.132, 10.328, 6.343], [7.935, 6.611, 15.532], [1.743, 5.409, 6.143], [5.978, 4.854, 8.585], [7.5, 4.438, 10.761], [0.517, 6.892, 7.95], [3.509, 1.67, 9.738], [4.358, 5.025, 13.663], [0.481, 6.482, 6.376], [0.49, 7.967, 5.59], [2.345, 2.781, 5.658], [3.814, 0.568, 5.798], [6.78, 6.747, 10.193], [1.862, 8.475, 9.331], [9.378, 7.671, 13.324], [2.765, 4.144, 6.513], [6.256, 7.944, 7.018], [5.24, 4.799, 12.326], [9.584, 5.786, 17.545], [8.501, 5.274, 8.254], [2.343, 0.184, 16.508], [6.557, 0.323, 5.68], [7.849, 10.387, 6.611], [6.335, 0.169, 11.119], [0.609, 3.974, 12.3], [1.267, 0.123, 5.486], [1.111, 2.578, 9.951], [5.297, 0.058, 7.968], [2.272, 2.344, 8.828], [1.971, 1.234, 7.699], [5.749, 4.013, 7.194], [7.004, 6.656, 6.399], [1.019, 2.557, 11.621], [10.071, 2.149, 24.079], [4.407, 9.489, 15.308], [7.284, 2.266, 18.659], [2.952, 3.832, 18.954], [7.372, 0.429, 20.849], [3.674, 3.897, 24.506], [2.231, 7.396, 22.984], [4.822, 5.646, 24.072], [8.637, 7.404, 18.646], [2.35, 7.741, 17.066], [7.209, 5.783, 18.439], [10.07, 5.648, 24.088], [6.071, 5.647, 22.487], [6.113, 0.396, 24.453], [6.173, 2.027, 20.354], [9.744, 4.241, 20.014], [8.922, 7.399, 24.514], [4.024, 3.619, 14.408], [8.925, 0.405, 24.514], [5.249, 5.917, 14.736], [8.923, 3.896, 24.509], [4.82, 9.143, 24.078], [6.259, 9.171, 20.338], [0.821, 9.141, 22.502], [9.704, 8.472, 17.348], [3.332, 0.51, 19.375], [1.773, 5.581, 18.716], [0.864, 3.899, 24.452], [7.398, 7.476, 20.804], [1.903, 3.913, 20.761], [4.187, 5.322, 19.318], [3.349, 9.145, 22.69], [4.72, 6.844, 17.187], [1.93, 0.394, 20.932], [1.013, 1.89, 16.791], [8.601, 2.149, 22.69], [0.865, 0.398, 24.452], [7.487, 7.398, 22.981], [5.289, 3.894, 16.735], [3.673, 7.396, 24.505], [10.072, 9.147, 24.089], [0.684, 5.649, 20.382], [8.6, 9.15, 22.703], [3.345, 5.646, 22.689], [8.454, 3.888, 18.477], [0.828, 2.147, 22.497], [4.358, 2.488, 19.533], [9.889, 2.516, 17.954], [0.819, 5.651, 22.501], [3.352, 2.145, 22.696], [6.114, 3.903, 24.453], [6.13, 5.642, 16.546], [3.674, 0.394, 24.509], [3.236, 7.183, 18.811], [4.816, 7.854, 19.904], [7.329, 8.95, 18.604], [10.071, 0.01, 19.679], [7.488, 0.399, 22.986], [10.074, 7.415, 20.022], [8.599, 5.649, 22.699], [6.113, 7.393, 24.448], [0.906, 8.978, 16.396], [7.484, 3.899, 22.98], [0.807, 9.153, 20.389], [4.82, 2.146, 24.085], [7.041, 3.858, 20.743], [6.074, 2.153, 22.502], [4.578, 10.477, 17.843], [0.864, 7.398, 24.462], [6.074, 9.142, 22.495], [2.236, 3.896, 22.98], [2.237, 0.395, 22.982], [7.91, 1.017, 15.398], [6.89, 8.443, 14.007], [0.812, 6.198, 13.226], [6.333, 0.174, 14.195], [7.514, 5.932, 12.986], [1.528, 7.782, 11.812], [0.72, 2.758, 15.168], [10.414, 0.281, 16.334], [3.014, 5.927, 13.611], [0.258, 2.04, 20.298], [2.304, 9.215, 19.059], [2.043, 7.28, 20.793], [8.452, 0.353, 17.568], [3.557, 7.468, 15.268], [2.847, 3.226, 16.888], [1.879, 1.945, 18.816], [9.915, 9.497, 11.866], [5.971, 5.824, 20.324], [4.886, 0.227, 20.538], [9.355, 2.682, 13.969]]}, "structure_after_r2SCAN": {"cell_angstrom": [10.5, 10.5, 30.0], "elements": "Si O O O O O O Si O Si O O Si O Si Si O O O O O O O Si O Si Si Si O Si O O Si O Si O O O Si Si O O O O O O Si Si O O O O O O Si Si O O O O O Si Si O O O O Si O Si O Si Hf O O Hf O O Hf Hf Hf O O Hf O O Hf O O O O O O Hf Hf O O Hf O O O O O O O O Hf O O Hf O O Hf Hf O O Hf O O O O O O Hf O Hf O O O Hf O O O Hf Hf Hf Hf O O O O O Hf Hf O O Sm La O O O O O Sm O O La Sm O O La Sm O La", "tags": "11101010101011101001100101010110001111101001011000011100110100110100000121111222111222112121221211121112111222122122121122212111121221212121222211111111111111111111", "positions_angstrom": [[4.551, 2.781, 15.962], [2.862, 9.972, 11.147], [7.662, 3.061, 13.057], [4.388, 4.452, 6.371], [10.599, 1.223, 12.157], [7.135, 4.186, 6.304], [2.635, 1.925, 12.088], [8.097, 5.47, 6.679], [4.918, 1.203, 15.755], [2.338, 1.19, 6.115], [6.56, 1.348, 10.075], [5.652, 2.505, 7.748], [5.58, 7.756, 9.927], [4.106, 7.627, 10.638], [8.192, 6.961, 13.92], [0.326, 8.301, 8.74], [7.655, -0.08, 12.068], [5.387, 7.601, 8.348], [7.51, 8.94, 7.282], [5.022, 0.615, 11.89], [10.43, 4.956, 14.83], [2.685, 3.723, 8.083], [7.8, 0.941, 7.872], [7.198, 4.36, 12.264], [9.202, 10.196, 5.726], [4.378, -0.197, 16.439], [0.176, 9.542, 6.058], [9.48, 5.189, 16.055], [9.549, 5.746, 5.978], [3.54, 0.942, 11.18], [8.502, 3.892, 16.391], [5.148, 8.707, 6.086], [6.307, 1.23, 8.52], [0.181, 9.492, 7.672], [2.649, 8.402, 10.72], [1.729, 7.773, 14.769], [9.767, 8.429, 9.924], [6.126, 9.218, 10.346], [7.284, 5.309, 9.433], [5.132, 10.328, 6.343], [8.288, 6.3, 15.565], [1.743, 5.409, 6.143], [5.978, 4.854, 8.585], [7.658, 4.354, 10.687], [0.517, 6.892, 7.95], [3.55, 1.677, 9.712], [4.692, 4.691, 13.687], [0.481, 6.482, 6.376], [0.49, 7.967, 5.59], [2.345, 2.781, 5.658], [3.814, 0.568, 5.798], [6.782, 6.682, 10.217], [1.866, 8.48, 9.318], [9.646, 7.478, 13.412], [2.765, 4.144, 6.513], [6.256, 7.944, 7.018], [5.548, 4.494, 12.342], [10.035, 5.475, 17.554], [8.501, 5.274, 8.254], [2.764, -0.186, 16.554], [6.557, 0.323, 5.68], [7.849, 10.387, 6.611], [6.398, 0.113, 11.092], [0.695, 3.79, 12.343], [1.267, 0.123, 5.486], [1.129, 2.521, 9.97], [5.297, 0.058, 7.968], [2.272, 2.344, 8.828], [1.971, 1.234, 7.699], [5.749, 4.013, 7.194], [7.004, 6.656, 6.399], [1.112, 2.405, 11.628], [10.599, 1.724, 24.193], [4.859, 9.217, 15.37], [7.774, 1.9, 18.743], [3.422, 3.432, 19.03], [7.899, 0.022, 20.961], [4.201, 3.472, 24.619], [2.758, 6.971, 23.098], [5.349, 5.221, 24.186], [9.124, 7.04, 18.732], [2.759, 7.399, 17.142], [7.692, 5.398, 18.47], [10.597, 5.223, 24.201], [6.599, 5.222, 22.601], [6.641, -0.03, 24.567], [6.695, 1.614, 20.455], [10.227, 3.918, 20.008], [9.449, 6.974, 24.628], [4.339, 3.299, 14.453], [9.452, -0.02, 24.628], [5.623, 5.514, 14.79], [9.45, 3.472, 24.623], [5.348, 8.718, 24.191], [6.764, 8.754, 20.442], [1.348, 8.716, 22.616], [10.119, 8.116, 17.395], [3.829, 0.148, 19.497], [2.249, 5.196, 18.804], [1.392, 3.474, 24.566], [7.921, 7.076, 20.905], [2.408, 3.522, 20.858], [4.668, 4.936, 19.25], [3.876, 8.72, 22.804], [5.19, 6.549, 17.234], [2.434, -0.011, 21.045], [1.452, 1.525, 16.815], [9.128, 1.724, 22.804], [1.392, -0.027, 24.566], [8.014, 6.973, 23.094], [5.729, 3.547, 16.749], [4.2, 6.971, 24.618], [10.599, 8.722, 24.203], [1.199, 5.262, 20.481], [9.127, 8.725, 22.817], [3.873, 5.221, 22.802], [8.95, 3.511, 18.475], [1.355, 1.722, 22.61], [4.846, 2.138, 19.696], [10.345, 2.127, 17.979], [1.347, 5.226, 22.614], [3.879, 1.72, 22.809], [6.642, 3.478, 24.566], [6.548, 5.306, 16.583], [4.201, -0.031, 24.622], [3.737, 6.805, 18.824], [5.31, 7.47, 19.969], [7.802, 8.575, 18.701], [10.605, -0.469, 19.712], [8.015, -0.026, 23.1], [10.604, 7.021, 20.073], [9.126, 5.224, 22.813], [6.64, 6.968, 24.562], [1.313, 8.623, 16.443], [8.012, 3.474, 23.094], [1.353, 8.727, 20.486], [5.347, 1.721, 24.198], [7.582, 3.403, 20.909], [6.601, 1.728, 22.616], [5.009, 10.198, 17.902], [1.391, 6.973, 24.576], [6.602, 8.717, 22.609], [2.763, 3.471, 23.093], [2.764, -0.03, 23.095], [8.284, 0.665, 15.4], [7.13, 8.134, 14.058], [1.108, 5.99, 13.162], [6.641, -0.074, 14.19], [7.828, 5.69, 12.986], [1.621, 7.78, 11.801], [1.108, 2.415, 15.229], [10.836, -0.078, 16.357], [3.376, 5.619, 13.576], [0.679, 1.62, 20.393], [2.86, 8.823, 19.18], [2.554, 6.87, 20.913], [8.877, -0.038, 17.551], [3.984, 7.172, 15.262], [3.267, 2.889, 16.957], [2.363, 1.544, 18.877], [10.017, 9.352, 11.902], [6.447, 5.377, 20.398], [5.413, -0.17, 20.616], [9.654, 2.512, 14.09]]}, "notes_on_the_results": {"known_limit": "Where our DFT code holds a lanthanide's 4f shell in the core, it uses pslibrary's PAW files with an added f projector. That projector was set by agreement with VASP, so a repeat in VASP isn't wholly independent. "}, "run_times": ["melt and quench of 2 cells with the learned potential PET-MAD, 64 runs (164 atoms): 2,513 to 6,662 s each on 4 vCPUs (AMD EPYC, Intel Xeon).", "r²SCAN relaxation in our DFT code, 128 runs (164 atoms): 166 to 1,082 s each on 16 vCPUs (AMD EPYC, Intel Xeon).", "HSE06 single point in our DFT code, 4 runs (164 atoms): 564 to 1,004 s each on 16 vCPUs (AMD EPYC, Intel Xeon)."]}